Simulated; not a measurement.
{"material": "amorphous Lu₀.₆Y₀.₄O₁.₂₉N₀.₁₄ on 4H-SiC", "family": "amorphous insulators on GaN and silicon carbide", "design": {"channel": "4H-SiC", "host": "Lu", "guest": "Y", "share": 0.4, "nitrogen": 0.1}, "what": "one periodic stack of amorphous Lu₀.₆Y₀.₄O₁.₂₉N₀.₁₄ and 4H-SiC(0001), with two interfaces", "formula": "Lu23Y15C120H24N6O60Si120", "method": "Quenched from the melt with the learned potential PET-MAD, and partly relaxed in r²SCAN with the channel's inner planes held. The barriers use this stack's line-up, HSE06 edges for the channel, and dielectric-dependent PBE0 edges for the vibrating glass. The channel is two mirrored halves, whose backs are capped with hydrogen and face each other across a gap.", "check_against_measurements": {"summary": "Barriers for holes were compared with 18 photoemission values from three groups, mostly of simple oxides on GaN. A change of insulator within one group's values was 0.63 eV off, against 1.03 eV for predicting no change, but among the metal oxides alone it was hardly better than predicting no change. Barriers for electrons failed the same check (1.6 eV off, no better than no change), and oxynitrides, the interface's own dipole and the other properties are unchecked.", "properties": {"barrier for holes": {"bar": "missed, with an error in a change of 0.63 eV, where 0.5 was allowed and predicting no change gives 1.03", "least_change_taken_as_resolved": "0.65 eV"}}, "failed": {"barrier for electrons": "an error in a change of 1.63 eV, against a bar of 0.50 and 1.60 for predicting no change"}}, "known_limit": "Against 12 measured cases on GaN and SiC, ten of this method's conduction edges were within about 0.8 eV, as often high as low. MgO's was about 3 eV too low, and that of an oxide of Al and Ti 1.5 eV too high. So a change in the barrier for electrons between insulators was no better than predicting none.", "caveats": ["By our own rule, a cell is partly crystallised if its cations' strongest Bragg peak is over half a perfect crystal's. Glassy ones have 0.15 to 0.4 of it, and some lie between.", "The hybrid's gaps of these glasses can miss those of real films by about 2 eV either way. Silica's is 9.9 eV against a measured 8.9 (Afanas'ev and Stesmans, 2000), and MgO's barriers on GaN are 2.3 eV for holes and 0.1 for electrons, against a measured 1.2 and 2.8 (Supardan and colleagues, 2019)."], "quench_ps": 13.8, "partly_crystallised": false, "strongest_bragg_peak_of_the_cations": 0.359, "barriers_ev": {"electrons": 0.207, "holes": 1.102}, "r2scan_gap_at_one_k_point_ev": 1.067, "largest_force_left_ev_angstrom": 0.05, "structure_from_learned_potential": {"lattice_angstrom": [[9.228, 5.328, 0.0], [-9.228, 5.328, 0.0], [0.0, 0.0, 45.042]], "sites_fractional": [["Si", 0.006, 0.5145, 0.6094], ["Si", 0.1728, 0.8438, 0.6086], ["Si", 0.0006, 0.0066, 0.6063], ["Si", 0.169, 0.3423, 0.6086], ["Si", 0.3403, 0.6795, 0.6107], ["Si", 0.3327, 0.1723, 0.6093], ["Si", 0.5014, 0.5062, 0.6092], ["Si", 0.6704, 0.8426, 0.6101], ["Si", 0.5092, 0.0088, 0.6094], ["Si", 0.6667, 0.3396, 0.608], ["Si", 0.8362, 0.6765, 0.6077], ["Si", 0.8383, 0.1786, 0.6094], ["C", 0.1714, 0.6762, 0.5947], ["C", 0.3395, 0.0088, 0.5951], ["C", 0.1688, 0.1746, 0.5942], ["C", 0.3361, 0.5076, 0.5952], ["C", 0.5048, 0.8417, 0.5944], ["C", 0.4999, 0.3387, 0.5948], ["C", 0.6674, 0.6723, 0.5947], ["C", 0.8357, 0.0102, 0.5944], ["C", 0.6716, 0.1754, 0.5944], ["C", 0.8352, 0.5071, 0.5947], ["C", 0.0043, 0.8407, 0.5939], ["C", 0.0035, 0.3439, 0.5951], ["Si", 0.1677, 0.6682, 0.553], ["Si", 0.3347, 0.0013, 0.553], ["Si", 0.1667, 0.1677, 0.5524], ["Si", 0.334, 0.5016, 0.5532], ["Si", 0.5006, 0.8345, 0.5531], ["Si", 0.4997, 0.3342, 0.5528], ["Si", 0.666, 0.6673, 0.5529], ["Si", 0.8334, 0.0017, 0.5527], ["Si", 0.6674, 0.1676, 0.5527], ["Si", 0.8336, 0.5009, 0.5528], ["Si", 0.0007, 0.8345, 0.5522], ["Si", 0.0005, 0.3352, 0.553], ["C", 0.1667, 0.5, 0.5387], ["C", 0.3333, 0.8333, 0.5387], ["C", 0.1667, 1.0, 0.5387], ["C", 0.3333, 0.3333, 0.5387], ["C", 0.5, 0.6667, 0.5387], ["C", 0.5, 0.1667, 0.5387], ["C", 0.6667, 0.5, 0.5387], ["C", 0.8333, 0.8333, 0.5387], ["C", 0.6667, 1.0, 0.5387], ["C", 0.8333, 0.3333, 0.5387], ["C", 0.0, 0.6667, 0.5387], ["C", 0.0, 0.1667, 0.5387], ["Si", 0.1667, 0.5, 0.4966], ["Si", 0.3333, 0.8333, 0.4966], ["Si", 0.1667, 1.0, 0.4966], ["Si", 0.3333, 0.3333, 0.4966], ["Si", 0.5, 0.6667, 0.4966], ["Si", 0.5, 0.1667, 0.4966], ["Si", 0.6667, 0.5, 0.4966], ["Si", 0.8333, 0.8333, 0.4966], ["Si", 0.6667, 1.0, 0.4966], ["Si", 0.8333, 0.3333, 0.4966], ["Si", 0.0, 0.6667, 0.4966], ["Si", 0.0, 0.1667, 0.4966], ["C", 0.1667, 0.6667, 0.4826], ["C", 0.3333, 0.0, 0.4826], ["C", 0.1667, 0.1667, 0.4826], ["C", 0.3333, 0.5, 0.4826], ["C", 0.5, 0.8333, 0.4826], ["C", 0.5, 0.3333, 0.4826], ["C", 0.6667, 0.6667, 0.4826], ["C", 0.8333, 0.0, 0.4826], ["C", 0.6667, 0.1667, 0.4826], ["C", 0.8333, 0.5, 0.4826], ["C", 0.0, 0.8333, 0.4826], ["C", 0.0, 0.3333, 0.4826], ["Si", 0.1667, 0.6667, 0.4407], ["Si", 0.3333, 0.0, 0.4407], ["Si", 0.1667, 0.1667, 0.4407], ["Si", 0.3333, 0.5, 0.4407], ["Si", 0.5, 0.8333, 0.4407], ["Si", 0.5, 0.3333, 0.4407], ["Si", 0.6667, 0.6667, 0.4407], ["Si", 0.8333, 0.0, 0.4407], ["Si", 0.6667, 0.1667, 0.4407], ["Si", 0.8333, 0.5, 0.4407], ["Si", 0.0, 0.8333, 0.4407], ["Si", 0.0, 0.3333, 0.4407], ["C", 1.0, 0.5, 0.4269], ["C", 0.1667, 0.8333, 0.4269], ["C", 0.0, 0.0, 0.4269], ["C", 0.1667, 0.3333, 0.4269], ["C", 0.3333, 0.6667, 0.4269], ["C", 0.3333, 0.1667, 0.4269], ["C", 0.5, 0.5, 0.4269], ["C", 0.6667, 0.8333, 0.4269], ["C", 0.5, 1.0, 0.4269], ["C", 0.6667, 0.3333, 0.4269], ["C", 0.8333, 0.6667, 0.4269], ["C", 0.8333, 0.1667, 0.4269], ["Si", 1.0, 0.5, 0.3848], ["Si", 0.1667, 0.8333, 0.3848], ["Si", 0.0, 0.0, 0.3848], ["Si", 0.1667, 0.3333, 0.3848], ["Si", 0.3333, 0.6667, 0.3848], ["Si", 0.3333, 0.1667, 0.3848], ["Si", 0.5, 0.5, 0.3848], ["Si", 0.6667, 0.8333, 0.3848], ["Si", 0.5, 1.0, 0.3848], ["Si", 0.6667, 0.3333, 0.3848], ["Si", 0.8333, 0.6667, 0.3848], ["Si", 0.8333, 0.1667, 0.3848], ["C", 0.1667, 0.6667, 0.3708], ["C", 0.3333, 0.0, 0.3708], ["C", 0.1667, 0.1667, 0.3708], ["C", 0.3333, 0.5, 0.3708], ["C", 0.5, 0.8333, 0.3708], ["C", 0.5, 0.3333, 0.3708], ["C", 0.6667, 0.6667, 0.3708], ["C", 0.8333, 0.0, 0.3708], ["C", 0.6667, 0.1667, 0.3708], ["C", 0.8333, 0.5, 0.3708], ["C", 0.0, 0.8333, 0.3708], ["C", 0.0, 0.3333, 0.3708], ["H", 0.1667, 0.6667, 0.3471], ["H", 0.3333, 0.0, 0.3471], ["H", 0.1667, 0.1667, 0.3471], ["H", 0.3333, 0.5, 0.3471], ["H", 0.5, 0.8333, 0.3471], ["H", 0.5, 0.3333, 0.3471], ["H", 0.6667, 0.6667, 0.3471], ["H", 0.8333, 0.0, 0.3471], ["H", 0.6667, 0.1667, 0.3471], ["H", 0.8333, 0.5, 0.3471], ["H", 0.0, 0.8333, 0.3471], ["H", 0.0, 0.3333, 0.3471], ["Si", 0.9932, 0.4974, 0.0001], ["Si", 0.1631, 0.8312, 0.0016], ["Si", 0.9961, 0.9949, 0.9999], ["Si", 0.1634, 0.3285, 0.9995], ["Si", 0.3219, 0.6597, 0.9996], ["Si", 0.33, 0.1603, 0.9989], ["Si", 0.4938, 0.4974, 0.9999], ["Si", 0.6565, 0.8247, 0.0013], ["Si", 0.4972, 0.998, 0.9994], ["Si", 0.6626, 0.3306, 0.9995], ["Si", 0.824, 0.6625, 0.0005], ["Si", 0.8286, 0.1602, 0.9983], ["C", 0.1594, 0.6624, 0.0145], ["C", 0.3313, 0.9973, 0.0143], ["C", 0.1636, 0.1622, 0.0134], ["C", 0.3274, 0.4961, 0.0139], ["C", 0.4916, 0.8285, 0.0136], ["C", 0.4953, 0.3297, 0.0131], ["C", 0.6601, 0.6618, 0.015], ["C", 0.8283, 0.9951, 0.0133], ["C", 0.6653, 0.1645, 0.0132], ["C", 0.8279, 0.4972, 0.014], ["C", 0.9943, 0.8291, 0.0141], ["C", 0.995, 0.3292, 0.0125], ["Si", 0.1655, 0.6658, 0.0562], ["Si", 0.3334, 0.9999, 0.056], ["Si", 0.1665, 0.166, 0.0556], ["Si", 0.3324, 0.4994, 0.0558], ["Si", 0.4981, 0.8325, 0.0557], ["Si", 0.4991, 0.3326, 0.0554], ["Si", 0.6656, 0.6657, 0.0564], ["Si", 0.8326, 0.9996, 0.0556], ["Si", 0.6667, 0.1664, 0.0555], ["Si", 0.8324, 0.4995, 0.0559], ["Si", 0.9989, 0.8327, 0.056], ["Si", 0.9989, 0.3325, 0.0554], ["C", 0.1667, 0.5, 0.0698], ["C", 0.3333, 0.8333, 0.0698], ["C", 0.1667, 1.0, 0.0698], ["C", 0.3333, 0.3333, 0.0698], ["C", 0.5, 0.6667, 0.0698], ["C", 0.5, 0.1667, 0.0698], ["C", 0.6667, 0.5, 0.0698], ["C", 0.8333, 0.8333, 0.0698], ["C", 0.6667, 1.0, 0.0698], ["C", 0.8333, 0.3333, 0.0698], ["C", 0.0, 0.6667, 0.0698], ["C", 0.0, 0.1667, 0.0698], ["Si", 0.1667, 0.5, 0.1118], ["Si", 0.3333, 0.8333, 0.1118], ["Si", 0.1667, 1.0, 0.1118], ["Si", 0.3333, 0.3333, 0.1118], ["Si", 0.5, 0.6667, 0.1118], ["Si", 0.5, 0.1667, 0.1118], ["Si", 0.6667, 0.5, 0.1118], ["Si", 0.8333, 0.8333, 0.1118], ["Si", 0.6667, 1.0, 0.1118], ["Si", 0.8333, 0.3333, 0.1118], ["Si", 0.0, 0.6667, 0.1118], ["Si", 0.0, 0.1667, 0.1118], ["C", 0.1667, 0.6667, 0.1258], ["C", 0.3333, 0.0, 0.1258], ["C", 0.1667, 0.1667, 0.1258], ["C", 0.3333, 0.5, 0.1258], ["C", 0.5, 0.8333, 0.1258], ["C", 0.5, 0.3333, 0.1258], ["C", 0.6667, 0.6667, 0.1258], ["C", 0.8333, 0.0, 0.1258], ["C", 0.6667, 0.1667, 0.1258], ["C", 0.8333, 0.5, 0.1258], ["C", 0.0, 0.8333, 0.1258], ["C", 0.0, 0.3333, 0.1258], ["Si", 0.1667, 0.6667, 0.1677], ["Si", 0.3333, 0.0, 0.1677], ["Si", 0.1667, 0.1667, 0.1677], ["Si", 0.3333, 0.5, 0.1677], ["Si", 0.5, 0.8333, 0.1677], ["Si", 0.5, 0.3333, 0.1677], ["Si", 0.6667, 0.6667, 0.1677], ["Si", 0.8333, 0.0, 0.1677], ["Si", 0.6667, 0.1667, 0.1677], ["Si", 0.8333, 0.5, 0.1677], ["Si", 0.0, 0.8333, 0.1677], ["Si", 0.0, 0.3333, 0.1677], ["C", 1.0, 0.5, 0.1816], ["C", 0.1667, 0.8333, 0.1816], ["C", 0.0, 0.0, 0.1816], ["C", 0.1667, 0.3333, 0.1816], ["C", 0.3333, 0.6667, 0.1816], ["C", 0.3333, 0.1667, 0.1816], ["C", 0.5, 0.5, 0.1816], ["C", 0.6667, 0.8333, 0.1816], ["C", 0.5, 1.0, 0.1816], ["C", 0.6667, 0.3333, 0.1816], ["C", 0.8333, 0.6667, 0.1816], ["C", 0.8333, 0.1667, 0.1816], ["Si", 1.0, 0.5, 0.2236], ["Si", 0.1667, 0.8333, 0.2236], ["Si", 0.0, 0.0, 0.2236], ["Si", 0.1667, 0.3333, 0.2236], ["Si", 0.3333, 0.6667, 0.2236], ["Si", 0.3333, 0.1667, 0.2236], ["Si", 0.5, 0.5, 0.2236], ["Si", 0.6667, 0.8333, 0.2236], ["Si", 0.5, 1.0, 0.2236], ["Si", 0.6667, 0.3333, 0.2236], ["Si", 0.8333, 0.6667, 0.2236], ["Si", 0.8333, 0.1667, 0.2236], ["C", 0.1667, 0.6667, 0.2376], ["C", 0.3333, 0.0, 0.2376], ["C", 0.1667, 0.1667, 0.2376], ["C", 0.3333, 0.5, 0.2376], ["C", 0.5, 0.8333, 0.2376], ["C", 0.5, 0.3333, 0.2376], ["C", 0.6667, 0.6667, 0.2376], ["C", 0.8333, 0.0, 0.2376], ["C", 0.6667, 0.1667, 0.2376], ["C", 0.8333, 0.5, 0.2376], ["C", 0.0, 0.8333, 0.2376], ["C", 0.0, 0.3333, 0.2376], ["H", 0.1667, 0.6667, 0.2614], ["H", 0.3333, 0.0, 0.2614], ["H", 0.1667, 0.1667, 0.2614], ["H", 0.3333, 0.5, 0.2614], ["H", 0.5, 0.8333, 0.2614], ["H", 0.5, 0.3333, 0.2614], ["H", 0.6667, 0.6667, 0.2614], ["H", 0.8333, 0.0, 0.2614], ["H", 0.6667, 0.1667, 0.2614], ["H", 0.8333, 0.5, 0.2614], ["H", 0.0, 0.8333, 0.2614], ["H", 0.0, 0.3333, 0.2614], ["Y", 0.3249, 0.5173, 0.6745], ["O", 0.7358, 0.2554, 0.7113], ["Lu", 0.5298, 0.3102, 0.7985], ["O", 0.9139, 0.9911, 0.7945], ["O", 0.0587, 0.9466, 0.7032], ["Lu", 0.954, 0.1735, 0.8733], ["Lu", 0.7637, 0.0999, 0.8004], ["N", 0.5126, 0.3044, 0.7467], ["O", 0.5002, 0.5022, 0.6464], ["O", 0.7432, 0.5291, 0.7922], ["Lu", 0.6835, 0.6871, 0.674], ["Y", 0.9299, 0.7862, 0.8738], ["O", 0.278, 0.2681, 0.6996], ["O", 0.8238, 0.1458, 0.9609], ["Lu", 0.625, 0.4723, 0.9311], ["Lu", 0.8323, 0.376, 0.6716], ["O", 0.8467, 0.6928, 0.6434], ["O", 0.2997, 0.6444, 0.9636], ["N", 0.9306, 0.3156, 0.7919], ["O", 0.7986, 0.5486, 0.6935], ["N", 0.9803, 0.6264, 0.8482], ["Lu", 0.7595, 0.7546, 0.8005], ["Lu", 0.9898, 0.6759, 0.939], ["Lu", 0.3579, 0.8703, 0.6743], ["O", 0.3893, 0.9134, 0.8471], ["O", 0.5267, 0.0191, 0.6454], ["Lu", 0.9529, 0.5264, 0.8008], ["O", 0.6189, 0.3108, 0.8416], ["O", 0.4789, 0.5047, 0.9034], ["O", 0.9889, 0.5028, 0.963], ["Y", 0.454, 0.1306, 0.8693], ["O", 0.3641, 0.4007, 0.7947], ["Lu", 0.5988, 0.8462, 0.8606], ["Lu", 0.3234, 0.9655, 0.9318], ["O", 0.5046, 0.0177, 0.904], ["O", 0.753, 0.0633, 0.8485], ["O", 0.6643, 0.3334, 0.963], ["O", 0.1354, 0.2783, 0.8446], ["N", 0.3461, 0.6891, 0.6477], ["Y", 0.0896, 0.1384, 0.6724], ["O", 0.4126, 0.085, 0.699], ["O", 0.5683, 0.7673, 0.7915], ["O", 0.7519, 0.777, 0.8481], ["Lu", 0.9112, 0.2962, 0.7421], ["O", 0.3195, 0.1762, 0.6452], ["O", 0.6435, 0.8096, 0.9653], ["Y", 0.7977, 0.4239, 0.8719], ["Y", 0.0109, 0.7353, 0.6781], ["O", 0.1738, 0.7067, 0.6996], ["Lu", 0.355, 0.6, 0.8007], ["O", 0.1522, 0.1646, 0.7556], ["O", 0.328, 0.5931, 0.7513], ["N", 0.5115, 0.5645, 0.7088], ["Y", 0.1638, 0.1492, 0.9311], ["Y", 0.7335, 0.5235, 0.741], ["Y", 0.9139, 0.9874, 0.7408], ["Lu", 0.2516, 0.0695, 0.7285], ["O", 0.8425, 0.1958, 0.646], ["Y", 0.1956, 0.695, 0.7462], ["O", 0.8224, 0.6037, 0.9044], ["O", 0.7522, 0.0677, 0.7518], ["O", 0.2492, 0.5835, 0.9019], ["O", 0.557, 0.1043, 0.7893], ["O", 0.8857, 0.3061, 0.9014], ["O", 0.5079, 0.8957, 0.7118], ["Y", 0.7087, 0.0155, 0.6797], ["Y", 0.2111, 0.7104, 0.8655], ["O", 0.9548, 1.0, 0.8999], ["O", 0.1771, 0.8542, 0.6448], ["O", 0.3247, 0.1448, 0.9626], ["O", 0.1667, 0.3389, 0.6451], ["Lu", 0.5705, 0.7565, 0.7365], ["O", 0.6584, 0.3368, 0.6447], ["O", 0.1387, 0.2971, 0.9035], ["O", 0.4943, 0.5066, 0.9638], ["O", 0.9585, 0.5316, 0.7498], ["O", 0.1602, 0.3212, 0.9631], ["O", 0.8131, 0.6571, 0.9639], ["O", 0.1607, 0.8314, 0.9653], ["Lu", 0.1483, 0.1826, 0.8039], ["O", 0.301, 0.9323, 0.7547], ["O", 0.7522, 0.8672, 0.7049], ["O", 0.7711, 0.7461, 0.7529], ["Lu", 0.0926, 0.4261, 0.9317], ["O", 0.5026, 0.0083, 0.9632], ["Y", 0.4647, 0.6642, 0.9325], ["Lu", 0.8057, 0.9543, 0.9369], ["Lu", 0.5509, 0.0965, 0.7387], ["O", 0.2028, 0.6901, 0.7976], ["O", 0.1343, 0.7961, 0.9034], ["Lu", 0.3427, 0.9459, 0.8025], ["O", 0.0027, 0.5286, 0.6456], ["O", 0.6358, 0.8397, 0.9058], ["O", 0.3799, 0.6389, 0.8478], ["O", 0.2891, 0.1014, 0.9009], ["O", 0.3075, 0.1174, 0.8151], ["O", 0.9926, 0.9906, 0.9632], ["O", 0.615, 0.3068, 0.9032], ["Lu", 0.6706, 0.181, 0.9314], ["Lu", 0.306, 0.4443, 0.8741], ["N", 0.6872, 0.8556, 0.6468], ["Y", 0.3569, 0.3926, 0.7434], ["Y", 0.4834, 0.2985, 0.6795], ["O", 0.9635, 0.1806, 0.7062]]}, "structure_after_r2scan": {"lattice_angstrom": [[9.228, 5.328, 0.0], [-9.228, 5.328, 0.0], [0.0, 0.0, 45.042]], "sites_fractional": [["Si", 0.0063, 0.5101, 0.6094], ["Si", 0.176, 0.8403, 0.6089], ["Si", 0.9989, 0.0012, 0.5999], ["Si", 0.1686, 0.3396, 0.609], ["Si", 0.342, 0.6752, 0.6108], ["Si", 0.3354, 0.1681, 0.6094], ["Si", 0.502, 0.502, 0.609], ["Si", 0.6729, 0.8381, 0.6102], ["Si", 0.5111, 0.0047, 0.6094], ["Si", 0.6669, 0.3355, 0.6079], ["Si", 0.8364, 0.6706, 0.6077], ["Si", 0.8382, 0.176, 0.6091], ["C", 0.1721, 0.6728, 0.595], ["C", 0.3408, 0.0053, 0.5953], ["C", 0.1684, 0.17, 0.595], ["C", 0.3362, 0.5032, 0.5953], ["C", 0.5067, 0.838, 0.5946], ["C", 0.5002, 0.335, 0.5948], ["C", 0.6689, 0.6688, 0.5948], ["C", 0.8353, 0.0073, 0.594], ["C", 0.6719, 0.172, 0.5943], ["C", 0.8358, 0.5031, 0.5947], ["C", 0.0053, 0.8367, 0.594], ["C", 0.0042, 0.3407, 0.5952], ["Si", 0.1683, 0.6677, 0.5532], ["Si", 0.3356, 0.0007, 0.5531], ["Si", 0.1673, 0.1676, 0.5518], ["Si", 0.3338, 0.5013, 0.5533], ["Si", 0.5008, 0.8335, 0.5532], ["Si", 0.5002, 0.3334, 0.5528], ["Si", 0.6657, 0.6661, 0.553], ["Si", 0.8324, 0.0013, 0.5517], ["Si", 0.6675, 0.1674, 0.5527], ["Si", 0.8333, 0.4999, 0.5528], ["Si", 0.0009, 0.833, 0.5516], ["Si", 0.0007, 0.3353, 0.553], ["C", 0.1667, 0.5, 0.5387], ["C", 0.3333, 0.8333, 0.5387], ["C", 0.1667, 1.0, 0.5387], ["C", 0.3333, 0.3333, 0.5387], ["C", 0.5, 0.6667, 0.5387], ["C", 0.5, 0.1667, 0.5387], ["C", 0.6667, 0.5, 0.5387], ["C", 0.8333, 0.8333, 0.5387], ["C", 0.6667, 1.0, 0.5387], ["C", 0.8333, 0.3333, 0.5387], ["C", 0.0, 0.6667, 0.5387], ["C", 0.0, 0.1667, 0.5387], ["Si", 0.1667, 0.5, 0.4966], ["Si", 0.3333, 0.8333, 0.4966], ["Si", 0.1667, 1.0, 0.4966], ["Si", 0.3333, 0.3333, 0.4966], ["Si", 0.5, 0.6667, 0.4966], ["Si", 0.5, 0.1667, 0.4966], ["Si", 0.6667, 0.5, 0.4966], ["Si", 0.8333, 0.8333, 0.4966], ["Si", 0.6667, 1.0, 0.4966], ["Si", 0.8333, 0.3333, 0.4966], ["Si", 0.0, 0.6667, 0.4966], ["Si", 0.0, 0.1667, 0.4966], ["C", 0.1667, 0.6667, 0.4826], ["C", 0.3333, 0.0, 0.4826], ["C", 0.1667, 0.1667, 0.4826], ["C", 0.3333, 0.5, 0.4826], ["C", 0.5, 0.8333, 0.4826], ["C", 0.5, 0.3333, 0.4826], ["C", 0.6667, 0.6667, 0.4826], ["C", 0.8333, 0.0, 0.4826], ["C", 0.6667, 0.1667, 0.4826], ["C", 0.8333, 0.5, 0.4826], ["C", 0.0, 0.8333, 0.4826], ["C", 0.0, 0.3333, 0.4826], ["Si", 0.1667, 0.6667, 0.4407], ["Si", 0.3333, 0.0, 0.4407], ["Si", 0.1667, 0.1667, 0.4407], ["Si", 0.3333, 0.5, 0.4407], ["Si", 0.5, 0.8333, 0.4407], ["Si", 0.5, 0.3333, 0.4407], ["Si", 0.6667, 0.6667, 0.4407], ["Si", 0.8333, 0.0, 0.4407], ["Si", 0.6667, 0.1667, 0.4407], ["Si", 0.8333, 0.5, 0.4407], ["Si", 0.0, 0.8333, 0.4407], ["Si", 0.0, 0.3333, 0.4407], ["C", 1.0, 0.5, 0.4269], ["C", 0.1667, 0.8333, 0.4269], ["C", 0.0, 0.0, 0.4269], ["C", 0.1667, 0.3333, 0.4269], ["C", 0.3333, 0.6667, 0.4269], ["C", 0.3333, 0.1667, 0.4269], ["C", 0.5, 0.5, 0.4269], ["C", 0.6667, 0.8333, 0.4269], ["C", 0.5, 1.0, 0.4269], ["C", 0.6667, 0.3333, 0.4269], ["C", 0.8333, 0.6667, 0.4269], ["C", 0.8333, 0.1667, 0.4269], ["Si", 1.0, 0.5, 0.3848], ["Si", 0.1667, 0.8333, 0.3848], ["Si", 0.0, 0.0, 0.3848], ["Si", 0.1667, 0.3333, 0.3848], ["Si", 0.3333, 0.6667, 0.3848], ["Si", 0.3333, 0.1667, 0.3848], ["Si", 0.5, 0.5, 0.3848], ["Si", 0.6667, 0.8333, 0.3848], ["Si", 0.5, 1.0, 0.3848], ["Si", 0.6667, 0.3333, 0.3848], ["Si", 0.8333, 0.6667, 0.3848], ["Si", 0.8333, 0.1667, 0.3848], ["C", 0.1667, 0.6667, 0.3708], ["C", 0.3333, 0.0, 0.3708], ["C", 0.1667, 0.1667, 0.3708], ["C", 0.3333, 0.5, 0.3708], ["C", 0.5, 0.8333, 0.3708], ["C", 0.5, 0.3333, 0.3708], ["C", 0.6667, 0.6667, 0.3708], ["C", 0.8333, 0.0, 0.3708], ["C", 0.6667, 0.1667, 0.3708], ["C", 0.8333, 0.5, 0.3708], ["C", 0.0, 0.8333, 0.3708], ["C", 0.0, 0.3333, 0.3708], ["H", 0.1667, 0.6667, 0.3471], ["H", 0.3333, 0.0, 0.3471], ["H", 0.1667, 0.1667, 0.3471], ["H", 0.3333, 0.5, 0.3471], ["H", 0.5, 0.8333, 0.3471], ["H", 0.5, 0.3333, 0.3471], ["H", 0.6667, 0.6667, 0.3471], ["H", 0.8333, 0.0, 0.3471], ["H", 0.6667, 0.1667, 0.3471], ["H", 0.8333, 0.5, 0.3471], ["H", 0.0, 0.8333, 0.3471], ["H", 0.0, 0.3333, 0.3471], ["Si", 0.995, 0.4955, 0.0002], ["Si", 0.163, 0.83, 0.0018], ["Si", 0.9964, 0.9936, 0.0001], ["Si", 0.165, 0.3279, 0.9994], ["Si", 0.3247, 0.6615, 0.9997], ["Si", 0.3313, 0.1591, 0.9991], ["Si", 0.4952, 0.4962, 1.0], ["Si", 0.6568, 0.8236, 0.0014], ["Si", 0.4981, 0.9969, 1.0], ["Si", 0.6636, 0.3294, 0.9997], ["Si", 0.8249, 0.6617, 0.0003], ["Si", 0.8297, 0.1587, 0.9984], ["C", 0.1604, 0.6616, 0.0144], ["C", 0.3315, 0.9957, 0.0144], ["C", 0.1644, 0.1615, 0.0133], ["C", 0.3288, 0.496, 0.0136], ["C", 0.4934, 0.8286, 0.0141], ["C", 0.4964, 0.3288, 0.0131], ["C", 0.6612, 0.6611, 0.0149], ["C", 0.8287, 0.9938, 0.0133], ["C", 0.6664, 0.1638, 0.0133], ["C", 0.8294, 0.4964, 0.0137], ["C", 0.9946, 0.8282, 0.0142], ["C", 0.9963, 0.3279, 0.0125], ["Si", 0.1656, 0.6656, 0.056], ["Si", 0.3333, 0.9995, 0.056], ["Si", 0.1666, 0.1659, 0.0555], ["Si", 0.3326, 0.4993, 0.0556], ["Si", 0.4984, 0.8324, 0.0558], ["Si", 0.4992, 0.3324, 0.0554], ["Si", 0.6657, 0.6655, 0.0562], ["Si", 0.8325, 0.9992, 0.0556], ["Si", 0.667, 0.1663, 0.0555], ["Si", 0.8327, 0.4995, 0.0557], ["Si", 0.9987, 0.8324, 0.056], ["Si", 0.9991, 0.3322, 0.0553], ["C", 0.1667, 0.5, 0.0698], ["C", 0.3333, 0.8333, 0.0698], ["C", 0.1667, 1.0, 0.0698], ["C", 0.3333, 0.3333, 0.0698], ["C", 0.5, 0.6667, 0.0698], ["C", 0.5, 0.1667, 0.0698], ["C", 0.6667, 0.5, 0.0698], ["C", 0.8333, 0.8333, 0.0698], ["C", 0.6667, 1.0, 0.0698], ["C", 0.8333, 0.3333, 0.0698], ["C", 0.0, 0.6667, 0.0698], ["C", 0.0, 0.1667, 0.0698], ["Si", 0.1667, 0.5, 0.1118], ["Si", 0.3333, 0.8333, 0.1118], ["Si", 0.1667, 1.0, 0.1118], ["Si", 0.3333, 0.3333, 0.1118], ["Si", 0.5, 0.6667, 0.1118], ["Si", 0.5, 0.1667, 0.1118], ["Si", 0.6667, 0.5, 0.1118], ["Si", 0.8333, 0.8333, 0.1118], ["Si", 0.6667, 1.0, 0.1118], ["Si", 0.8333, 0.3333, 0.1118], ["Si", 0.0, 0.6667, 0.1118], ["Si", 0.0, 0.1667, 0.1118], ["C", 0.1667, 0.6667, 0.1258], ["C", 0.3333, 0.0, 0.1258], ["C", 0.1667, 0.1667, 0.1258], ["C", 0.3333, 0.5, 0.1258], ["C", 0.5, 0.8333, 0.1258], ["C", 0.5, 0.3333, 0.1258], ["C", 0.6667, 0.6667, 0.1258], ["C", 0.8333, 0.0, 0.1258], ["C", 0.6667, 0.1667, 0.1258], ["C", 0.8333, 0.5, 0.1258], ["C", 0.0, 0.8333, 0.1258], ["C", 0.0, 0.3333, 0.1258], ["Si", 0.1667, 0.6667, 0.1677], ["Si", 0.3333, 0.0, 0.1677], ["Si", 0.1667, 0.1667, 0.1677], ["Si", 0.3333, 0.5, 0.1677], ["Si", 0.5, 0.8333, 0.1677], ["Si", 0.5, 0.3333, 0.1677], ["Si", 0.6667, 0.6667, 0.1677], ["Si", 0.8333, 0.0, 0.1677], ["Si", 0.6667, 0.1667, 0.1677], ["Si", 0.8333, 0.5, 0.1677], ["Si", 0.0, 0.8333, 0.1677], ["Si", 0.0, 0.3333, 0.1677], ["C", 1.0, 0.5, 0.1816], ["C", 0.1667, 0.8333, 0.1816], ["C", 0.0, 0.0, 0.1816], ["C", 0.1667, 0.3333, 0.1816], ["C", 0.3333, 0.6667, 0.1816], ["C", 0.3333, 0.1667, 0.1816], ["C", 0.5, 0.5, 0.1816], ["C", 0.6667, 0.8333, 0.1816], ["C", 0.5, 1.0, 0.1816], ["C", 0.6667, 0.3333, 0.1816], ["C", 0.8333, 0.6667, 0.1816], ["C", 0.8333, 0.1667, 0.1816], ["Si", 1.0, 0.5, 0.2236], ["Si", 0.1667, 0.8333, 0.2236], ["Si", 0.0, 0.0, 0.2236], ["Si", 0.1667, 0.3333, 0.2236], ["Si", 0.3333, 0.6667, 0.2236], ["Si", 0.3333, 0.1667, 0.2236], ["Si", 0.5, 0.5, 0.2236], ["Si", 0.6667, 0.8333, 0.2236], ["Si", 0.5, 1.0, 0.2236], ["Si", 0.6667, 0.3333, 0.2236], ["Si", 0.8333, 0.6667, 0.2236], ["Si", 0.8333, 0.1667, 0.2236], ["C", 0.1667, 0.6667, 0.2376], ["C", 0.3333, 0.0, 0.2376], ["C", 0.1667, 0.1667, 0.2376], ["C", 0.3333, 0.5, 0.2376], ["C", 0.5, 0.8333, 0.2376], ["C", 0.5, 0.3333, 0.2376], ["C", 0.6667, 0.6667, 0.2376], ["C", 0.8333, 0.0, 0.2376], ["C", 0.6667, 0.1667, 0.2376], ["C", 0.8333, 0.5, 0.2376], ["C", 0.0, 0.8333, 0.2376], ["C", 0.0, 0.3333, 0.2376], ["H", 0.1667, 0.6667, 0.2614], ["H", 0.3333, 0.0, 0.2614], ["H", 0.1667, 0.1667, 0.2614], ["H", 0.3333, 0.5, 0.2614], ["H", 0.5, 0.8333, 0.2614], ["H", 0.5, 0.3333, 0.2614], ["H", 0.6667, 0.6667, 0.2614], ["H", 0.8333, 0.0, 0.2614], ["H", 0.6667, 0.1667, 0.2614], ["H", 0.8333, 0.5, 0.2614], ["H", 0.0, 0.8333, 0.2614], ["H", 0.0, 0.3333, 0.2614], ["Y", 0.3268, 0.5106, 0.6743], ["O", 0.7482, 0.2468, 0.7123], ["Lu", 0.5336, 0.2934, 0.7981], ["O", 0.9248, 0.9709, 0.7943], ["O", 0.0699, 0.9355, 0.7032], ["Lu", 0.954, 0.1523, 0.8729], ["Lu", 0.7685, 0.0791, 0.7998], ["N", 0.5139, 0.2862, 0.7467], ["O", 0.5021, 0.4963, 0.6462], ["O", 0.75, 0.5097, 0.7916], ["Lu", 0.6883, 0.6757, 0.6734], ["Y", 0.9371, 0.7722, 0.874], ["O", 0.2816, 0.2597, 0.6997], ["O", 0.8276, 0.1442, 0.9607], ["Lu", 0.6269, 0.4647, 0.9311], ["Lu", 0.8323, 0.3622, 0.671], ["O", 0.854, 0.6861, 0.6434], ["O", 0.3088, 0.6552, 0.9637], ["N", 0.9346, 0.2961, 0.7916], ["O", 0.8009, 0.5353, 0.693], ["N", 0.9849, 0.6079, 0.8479], ["Lu", 0.7688, 0.7358, 0.8001], ["Lu", 0.9911, 0.6691, 0.9396], ["Lu", 0.3646, 0.8639, 0.6745], ["O", 0.389, 0.8988, 0.8473], ["O", 0.5304, 0.0114, 0.6454], ["Lu", 0.9604, 0.5084, 0.8005], ["O", 0.6204, 0.291, 0.8413], ["O", 0.4734, 0.4865, 0.9038], ["O", 0.9917, 0.4967, 0.9628], ["Y", 0.4566, 0.1146, 0.8701], ["O", 0.3705, 0.386, 0.7949], ["Lu", 0.6059, 0.8201, 0.8602], ["Lu", 0.3256, 0.9544, 0.9326], ["O", 0.508, 0.0052, 0.905], ["O", 0.7565, 0.0362, 0.8473], ["O", 0.6663, 0.33, 0.9631], ["O", 0.1368, 0.2555, 0.8445], ["N", 0.3529, 0.6835, 0.6479], ["Y", 0.1027, 0.1283, 0.6726], ["O", 0.422, 0.079, 0.6986], ["O", 0.5783, 0.7505, 0.7914], ["O", 0.7555, 0.7503, 0.8477], ["Lu", 0.9229, 0.2793, 0.7421], ["O", 0.3194, 0.1701, 0.6454], ["O", 0.642, 0.8083, 0.9653], ["Y", 0.798, 0.4094, 0.8718], ["Y", 0.016, 0.7199, 0.6781], ["O", 0.1808, 0.6903, 0.699], ["Lu", 0.3635, 0.5863, 0.8007], ["O", 0.1566, 0.1546, 0.7549], ["O", 0.3363, 0.5807, 0.7513], ["N", 0.5171, 0.5495, 0.7083], ["Y", 0.1682, 0.1406, 0.9319], ["Y", 0.7397, 0.5041, 0.7407], ["Y", 0.9223, 0.9693, 0.74], ["Lu", 0.2634, 0.0606, 0.7291], ["O", 0.843, 0.1878, 0.6456], ["Y", 0.2026, 0.6806, 0.7457], ["O", 0.825, 0.5914, 0.9042], ["O", 0.7609, 0.0488, 0.7513], ["O", 0.244, 0.564, 0.902], ["O", 0.5635, 0.0873, 0.7886], ["O", 0.8796, 0.2839, 0.9007], ["O", 0.5151, 0.8841, 0.7114], ["Y", 0.7208, 0.0073, 0.6801], ["Y", 0.2149, 0.6962, 0.866], ["O", 0.9559, 0.9818, 0.8995], ["O", 0.1801, 0.8505, 0.6452], ["O", 0.3286, 0.1418, 0.9628], ["O", 0.1661, 0.3297, 0.6455], ["Lu", 0.5787, 0.7429, 0.7364], ["O", 0.6587, 0.3307, 0.6446], ["O", 0.1338, 0.279, 0.9034], ["O", 0.4973, 0.503, 0.9637], ["O", 0.9675, 0.5154, 0.7495], ["O", 0.1626, 0.319, 0.9628], ["O", 0.8152, 0.6561, 0.9636], ["O", 0.1582, 0.83, 0.9654], ["Lu", 0.1541, 0.166, 0.8034], ["O", 0.3049, 0.9168, 0.7542], ["O", 0.758, 0.8524, 0.7049], ["O", 0.7801, 0.7284, 0.7523], ["Lu", 0.0792, 0.4048, 0.9309], ["O", 0.5042, 0.0066, 0.9638], ["Y", 0.4614, 0.6524, 0.9331], ["Lu", 0.8065, 0.9452, 0.9368], ["Lu", 0.5611, 0.0853, 0.7383], ["O", 0.2104, 0.6753, 0.7971], ["O", 0.138, 0.783, 0.9034], ["Lu", 0.3496, 0.9303, 0.8024], ["O", 0.0028, 0.5202, 0.6458], ["O", 0.6378, 0.8182, 0.9054], ["O", 0.3846, 0.6231, 0.8479], ["O", 0.292, 0.0894, 0.9015], ["O", 0.3108, 0.0999, 0.8141], ["O", 0.9924, 0.9877, 0.9633], ["O", 0.6159, 0.2973, 0.9032], ["Lu", 0.6702, 0.1733, 0.9324], ["Lu", 0.3033, 0.4272, 0.8746], ["N", 0.7053, 0.8544, 0.6467], ["Y", 0.3625, 0.381, 0.7433], ["Y", 0.4883, 0.2958, 0.6796], ["O", 0.9675, 0.1614, 0.7049]]}, "definitions": "The barrier for holes is the channel's valence edge less the insulator's, and that for electrons is the insulator's conduction edge less the channel's. By our own rule, the glass's valence edge passes over one filled level for every 20 anions, which in oxides usually puts it 0.2 to 0.7 eV under the highest, and with nitrogen can put it further. Its conduction edge passes over up to as many empty levels that are spread over fewer than ten atoms.", "run_times": ["r²SCAN and HSE06 on the channel's crystal (8 atoms): 8 s on 16 vCPUs (Intel Xeon).", "melt, quench and vibrations of the glass with PET-MAD, 6 runs (97 atoms): 1,610 to 1,893 s each on 4 vCPUs (AMD EPYC).", "r²SCAN relaxation of the glass in the DFT code, 6 runs (97 atoms): 231 to 639 s each on 16 vCPUs (AMD EPYC, Intel Xeon).", "levels of the glass in the DFT code, once with HSE06 and twice with dielectric-dependent PBE0, 6 runs (97 atoms): 412 to 849 s each on 16 vCPUs (AMD EPYC, Intel Xeon).", "melt and quench of the insulator on the channel with PET-MAD, 10 runs (272 atoms): 753 to 1,747 s each on 16 vCPUs (AMD EPYC, Intel Xeon).", "r²SCAN relaxation of the stack in the DFT code, 10 runs (368 atoms): 267 to 894 s each on 16 vCPUs (AMD EPYC, Intel Xeon)."]}